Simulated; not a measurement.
{"formula": "BaAu5Si2", "space_group": "Immm", "property": "relaxed structure and formation energy", "method": {"name": "r²SCAN", "program": "dft", "known_error": "On alloys and other crystals with few anions or none in our tests, it missed measured formation enthalpies by 0.05 eV per atom and volumes by 1.5% on average. Its competing phases and elements may have used any of our builds. Put on one zero, their energies agreed within 0.13 meV per atom in nine of ten, but about one magnetic run in fifty ended in another state."}, "notes": ["A learned potential took the relaxation's first steps, and DFT finished it. No distortion of lower symmetry was looked for, except any that an order of spins or orbitals brings, so the crystal may be unstable against one.", "The values with spin–orbit coupling rest on a further run, with no atom moved. All the others leave it out.", "The hull is built from a list of measured and predicted phases of these elements, in the same method. Most of those were relaxed by a learned potential and then loosely by DFT, which in a few left the potential's cell as it was.", "In our tests the cohesive energies of 22 transition metals missed by 0.4 eV per atom on average, and a compound carries its elements' errors in proportion.", "The states at the Fermi level are averaged over about 0.1 eV.", "A label such as Au1 counts that element's sites, in the structure's order.", "The formation energy is relative to bcc Ba, fcc Au and diamond Si."], "structure": {"cell": {"a": 4.522, "b": 7.122, "c": 10.181}, "sites": [["Ba", "2a", 0, 0, 0], ["Au", "2d", 0.5, 0, 0.5], ["Au", "8l", 0, 0.1965, 0.3482], ["Si", "4j", 0.5, 0, 0.2597]], "relaxed_in": "r²SCAN", "before_relaxation": {"source": "a calculated one from the Alexandria database", "space_group": "Immm", "cell": {"a": 4.563, "b": 7.21, "c": 10.212}, "sites": [["Ba", "2a", 0, 0, 0], ["Au", "2d", 0.5, 0, 0.5], ["Au", "8l", 0, 0.1967, 0.3487], ["Si", "4j", 0.5, 0, 0.2589]]}}, "values": {"formation_energy_eV_per_atom": -0.366, "energy_above_hull_meV_per_atom": 76, "cohesive_energy_eV_per_atom": 3.93, "band_gap_eV": 0.0, "states_at_fermi_level_per_eV_per_atom": 0.3, "unenhanced_sommerfeld_coefficient_mJ_per_K2_per_mol_of_atoms": 0.7, "density_g_per_cm3": 11.93, "volume_Å3_per_atom": 20.49, "magnetic_order": "none", "formation_energy_with_spin_orbit_eV_per_atom": -0.376, "band_gap_with_spin_orbit_eV": 0.0, "states_at_fermi_level_with_spin_orbit_per_eV_per_atom": 0.3, "dimensions_of_bonding": 3, "is_polar": false, "nearest_neighbours_Å": {"Au–Si": 2.42, "Ba–Si": 3.48}, "neighbours": {"Ba": "4 Si at 3.48 Å and 14 Au (8 at 3.49, 2 at 3.56 and 4 at 3.81 Å)", "Au1": "2 Si at 2.45 Å (180° apart), 8 Au at 3.08 Å and 2 Ba at 3.56 Å", "Au2": "3 Si (1 at 2.42 and 2 at 2.81 Å), 6 Au at 2.80 to 3.11 Å and 3 Ba (2 at 3.49 and 1 at 3.81 Å)", "Si": "7 Au (2 at 2.42, 1 at 2.45 and 4 at 2.81 Å) and 2 Ba at 3.48 Å"}, "lowest_mixture_of_other_formulas": [{"formula": "BaAu3Si", "space_group": "P4/nmm", "share_of_atoms": 0.625, "formation_energy_eV_per_atom": -0.612, "structure_is_from": "OQMD"}, {"formula": "Au4Si", "space_group": "I-42m", "share_of_atoms": 0.312, "formation_energy_eV_per_atom": -0.019, "structure_is_from": "OQMD"}, {"formula": "Si", "share_of_atoms": 0.062}], "energy_above_that_mixture_meV_per_atom": 22}, "notes_on_the_results": {"notes": ["The crystal lies 76 meV per atom above another structure of this formula, one built by analogy with a form of BaAu₅Ge₂, in space group Pnma. That structure has a formation energy of −0.442 eV per atom and 21.0 Å³ per atom, and is listed with 32 atoms in its primitive cell. On its own mesh of k-points, that structure's gap is zero in r²SCAN.", "The relaxed crystal is itself among the listed phases, one from Alexandria.", "No lower state came from starting with parallel spins."]}, "run_times": {"relaxation_and_ground_state": ["The learned potential PET-MAD, first guess at the structure, which DFT may not use (8 atoms): 10 s on 4 vCPUs (Intel Xeon).", "r²SCAN single point, 5 runs (8 atoms): from 13 s (256 k-points, light settings) to 31 s (576 k-points) on 4 vCPUs (Intel Xeon), summing to 1.7 min.", "r²SCAN relaxation (8 atoms, 288 k-points, 6 steps): 13 s on 16 vCPUs (Intel Xeon).", "r²SCAN single point with band energies (8 atoms, 288 k-points, bands at 228 k-points): 20 s on 16 vCPUs (Intel Xeon).", "r²SCAN single point with density of states (8 atoms, 135 k-points, 1,080-point k-mesh for the density of states): 14 s on 16 vCPUs (Intel Xeon).", "r²SCAN+SOC single point with density of states (8 atoms, 135 k-points, 1,080-point k-mesh for the density of states): 18 s on 16 vCPUs (AMD EPYC).", "Together these used 25 vCPU-minutes."]}}